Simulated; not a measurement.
{"material": "amorphous Sb₁₉Si₁₈Te₃₈.₄Se₂₄.₆", "family": "chalcogenide glasses", "design": {"Ge": 0, "As": 0, "Sb": 19, "Si": 18, "Ga": 0, "chalcogens": {"Te": 61, "Se": 39}}, "nominal_atomic_percent": {"Sb": 19, "Si": 18, "Te": 38.43, "Se": 24.57}, "method": "A learned potential (a NEP fitted to r²SCAN-D3) cooled 16 melts of about 400 atoms from 1400 K at 0.5 K/ps in LAMMPS. The melts were cooled under 0.1 GPa, which was then released. The densities and neighbours are the potential's, at 300 K, over the 16 that stayed amorphous. The mean coordination counts an atom's neighbours, which lie within 1.18 times the sum of the covalent radii. The neighbours are counted in the same way. The rest are means over small cells, which the potential quenched faster. r²SCAN-D3 in the DFT code relaxed the atoms without spin, in a cell whose volume the potential had set, and HSE06 was run on the result. A gap lies between a cell's highest filled and lowest empty levels at Γ. The gap without tail states leaves about four orbitals per hundred atoms out of each band. The formation energy is from the elements' crystals, with no correction. The quench is many orders of magnitude faster than any real melt's, and the glass has no hydrogen or pores, so a deposited film may be denser or lighter. This composition may crystallise or unmix when it is really melted. In tests r²SCAN-D3 lowered the potential's resting cells by 20 to 75 meV/atom, so the potential's structures are approximate. No glass with Sb and without Ge was compared with measurements. In such selenides this potential has given Sb four Se at 2.72 Å, where measured Ge–Ga–Sb–Se glasses have three at 2.58 Å, so this network may be its artefact.", "check_against_measurements": {"summary": "This method's density was compared with 44 bulk chalcogenide glasses. It was 5% low on average and 12% low at worst, and a change between any two was off by 4.4% (root mean square). Between like glasses of one series it did no better than keeping the volume of an atom constant. The error follows the composition, for a reason that is unchecked. Ge–As–Se glasses with at most 25% Ge and at least 60% Se were 6 to 10% too light and GeS₂ 12%, while selenides with 33 to 40% Ge were within 2%, glasses with Ga within about 3%, and tellurides 0 to 5% too light. The number density is the same quantity over the known mean mass, so it has the same errors. No deposited film was compared, and nor was any gap, formation energy or coordination number.", "properties": {"density": {"bar": "met", "least_change_taken_as_resolved": "13%"}, "number density": {"bar": "met", "least_change_taken_as_resolved": "13%"}}}, "density_g_per_cm3": {"mean": 4.571, "standard_error": 0.011}, "atoms_per_nm3": {"mean": 28.488, "standard_error": 0.066}, "mean_coordination": {"mean": 2.682, "standard_error": 0.008}, "formation_energy_ev_per_atom": {"mean": -0.126, "standard_error": 0.005}, "r2scan_gap_ev": {"mean": 0.94, "standard_error": 0.087}, "r2scan_gap_without_tail_states_ev": {"mean": 1.479, "standard_error": 0.027}, "hse06_gap_ev": {"mean": 1.304, "standard_error": 0.094}, "hse06_gap_without_tail_states_ev": {"mean": 1.869, "standard_error": 0.028}, "each_glass_density_g_per_cm3": [4.573, 4.528, 4.604, 4.604, 4.575, 4.572, 4.595, 4.577, 4.523, 4.484, 4.604, 4.643, 4.574, 4.574, 4.61, 4.496], "neighbours": {"Sb": {"Sb": {"number": 0.137, "distance_angstrom": 2.97}, "Si": {"number": 0.029, "distance_angstrom": 2.653}, "Se": {"number": 0.531, "distance_angstrom": 2.67}, "Te": {"number": 2.61, "distance_angstrom": 2.917}}, "Si": {"Sb": {"number": 0.03, "distance_angstrom": 2.653}, "Si": {"number": 0.182, "distance_angstrom": 2.361}, "Se": {"number": 2.178, "distance_angstrom": 2.297}, "Te": {"number": 1.611, "distance_angstrom": 2.536}}, "Se": {"Sb": {"number": 0.411, "distance_angstrom": 2.67}, "Si": {"number": 1.596, "distance_angstrom": 2.297}, "Te": {"number": 0.004, "distance_angstrom": 2.623}}, "Te": {"Sb": {"number": 1.291, "distance_angstrom": 2.917}, "Si": {"number": 0.755, "distance_angstrom": 2.536}, "Se": {"number": 0.003, "distance_angstrom": 2.623}, "Te": {"number": 0.136, "distance_angstrom": 2.855}}}, "small_cells": {"asked": 6, "relaxed": 6, "with_hse06": 6, "whose_relaxation_ended_early": 0, "with_crystalline_order": 0}, "run_times": ["a learned potential's quench at 0.5 K/ps in LAMMPS, 4 melts to a run, 4 runs (399 to 401 atoms): 6,003 to 6,161 s each on 4 vCPUs (AMD EPYC).", "a learned potential's quench of 6 small cells in LAMMPS (83 atoms): 217 s on 4 vCPUs (AMD EPYC).", "r²SCAN-D3 relaxation, 6 runs (77 to 83 atoms): 130 to 1,103 s each on 16 vCPUs (AMD EPYC, Intel Xeon).", "r²SCAN-D3 single point, 6 runs (77 to 83 atoms): 27 to 41 s each on 16 vCPUs (AMD EPYC, Intel Xeon).", "HSE06 single point, 6 runs (77 to 83 atoms): 249 to 628 s each on 16 vCPUs (AMD EPYC, Intel Xeon)."]}